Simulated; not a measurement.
{"formula": "C11H11ClN2O3", "space_group": "P-1", "property": "band gap", "method": {"name": "HSE06, without phonons or spin–orbit coupling, but for the values that name the coupling", "program": "dft", "known_error": ""}, "notes": ["HSE06's band edges were sought on its k-mesh, at points where the ground state's bands lie at or near their edges, and where its own levels pointed to a narrower gap. So a place that symmetry doesn't fix is usually taken from those bands, and is only rough.", "Coordinates of k are in the reciprocal axes of the conventional cell."], "caution": "The crystal's structure or ground state is in some doubt; see the notes after the results.", "structure": {"cell": {"a": 7.387, "b": 8.297, "c": 9.36, "alpha": 82.67, "beta": 75.97, "gamma": 71.91}, "sites": [["C", "2i", 0.0283, 0.1377, 0.1688], ["C", "2i", 0.0287, 0.9826, 0.7269], ["C", "2i", 0.0674, 0.6889, 0.8174], ["C", "2i", 0.181, 0.9258, 0.6063], ["C", "2i", 0.2191, 0.6355, 0.6967], ["C", "2i", 0.2406, 0.0502, 0.4951], ["C", "2i", 0.252, 0.4613, 0.3444], ["C", "2i", 0.2603, 0.2813, 0.3859], ["C", "2i", 0.2761, 0.7538, 0.5897], ["C", "2i", 0.2688, 0.3467, 0.7865], ["C", "2i", 0.2857, 0.9253, 0.0344], ["H", "2i", 0.0433, 0.883, 0.2645], ["H", "2i", 0.0186, 0.6006, 0.9016], ["H", "2i", 0.1056, 0.5448, 0.3833], ["H", "2i", 0.1164, 0.3502, 0.8008], ["H", "2i", 0.1939, 0.8486, 0.0238], ["H", "2i", 0.2963, 0.3687, 0.8908], ["H", "2i", 0.352, 0.8768, 0.1296], ["H", "2i", 0.3539, 0.495, 0.3935], ["H", "2i", 0.3626, 0.224, 0.7481], ["H", "2i", 0.3944, 0.7115, 0.4959], ["H", "2i", 0.3981, 0.9212, 0.9344], ["O", "2i", 0.1751, 0.0996, 0.0486], ["O", "2i", 0.3178, 0.4698, 0.674], ["O", "2i", 0.3872, 0.1603, 0.3009], ["N", "2i", 0.1647, 0.2231, 0.5059], ["N", "2i", 0.3734, 0.0054, 0.3742], ["Cl", "2i", 0.3237, 0.5002, 0.1499]], "relaxed_in": "r²SCAN+rVV10", "starting_structure": "a measured one from the Crystallography Open Database"}, "values": {"band_gap_eV": 3.8, "gap_type": "indirect", "valence_top_at": "near k = (−0.07, 0.33, 0.11)", "conduction_bottom_at": "zone-boundary point k = (0.5, 0.5, 0.5)", "least_direct_gap_eV": 3.84, "least_direct_gap_at": "zone-boundary point k = (0.5, 0, 0)", "band_gap_with_spin_orbit_eV": 3.8}, "ground_state": {"method": "r²SCAN+rVV10", "program": "dft", "energy_above_hull_meV_per_atom": 345, "band_gap_eV": 2.98, "magnetic_order": "none"}, "notes_on_the_results": {"notes": ["Spin–orbit coupling doesn't change the gap in r²SCAN on this structure, and so is taken not to change HSE06's.", "The remaining notes are on the crystal's structure and ground state.", "Its volume ends 8% smaller and its cell's a ends 6% shorter than in the measured structure from which it began. The calculation leaves out thermal and zero-point expansion."]}, "run_times": {"this_property": ["HSE06 single point with band energies (56 atoms, 3×3×3 k-mesh, bands at 9 k-points): 81 s on 32 vCPUs (Intel Xeon).", "r²SCAN single point, 2 runs (56 atoms): 7 s (3×3×3 k-mesh) and 15 s (80 k-points) on 16 vCPUs (AMD EPYC).", "r²SCAN single point with band energies, 2 runs (56 atoms, 3×3×3 k-mesh): 19 s (bands at 74 k-points) and 28 s (bands at 108 k-points) on 16 vCPUs (AMD EPYC).", "r²SCAN+SOC single point with band energies (56 atoms, 3×3×3 k-mesh, with a search for the band edges over many further k-points): 29 s on 16 vCPUs (AMD EPYC).", "Together these used 69 vCPU-minutes.", "Of these, the runs added for a study of the band edges with spin–orbit coupling (methods run: r²SCAN, r²SCAN+SOC) used 26 vCPU-minutes.", "A calculation may also rest on runs that weren't added for it."]}}